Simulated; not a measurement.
{"formula": "ZnAs2", "space_group": "P2_1/c", "property": "point defect", "of": {"defect": "Te on As's site", "site": ["As", "4e", 0.3852, 0.5759, 0.7194]}, "method": {"name": "r²SCAN supercell at one k-point, searched from several starting structures in PBEsol, corrected for its size, and set against HSE06's band edges", "program": "VASP 6.6.1, with our DFT code for the band edges and the permittivity, and pydefect 0.10.1 for the correction", "known_error": "Twenty donors' levels were 0.15 eV from measured ones on average, but the seven deeper than 0.1 eV were 0.4 off and the worst 1.4; formation energies were 0.5 eV off for Schottky and Frenkel pairs, nearly all in halides, and a like calculation of neutral oxygen vacancies was 0.8 eV off."}, "caution": "Some of these results are doubtful; see the notes after them.", "structure": {"cell": {"a": 9.274, "b": 7.69, "c": 8.015, "beta": 102.48}, "sites": [["Zn", "4e", 0.0817, 0.2493, 0.3946], ["Zn", "4e", 0.3888, 0.6002, 0.2232], ["As", "4e", 0.067, 0.7442, 0.8924], ["As", "4e", 0.2377, 0.5127, 0.4329], ["As", "4e", 0.2434, 0.5082, 0.9364], ["As", "4e", 0.3852, 0.5759, 0.7194]], "relaxed_in": "r²SCAN", "starting_structure": "a measured one from the Crystallography Open Database"}, "values": {"host_band_gap_eV": 0.91, "stable_charges": [1, 0, -1], "transition_levels": [{"charges": "+1/0", "above_valence_band_eV": 0.56, "below_conduction_band_eV": 0.35}, {"charges": "0/-1", "above_valence_band_eV": 0.78, "below_conduction_band_eV": 0.13}], "formation_energy_with_fermi_level_at_valence_band_top_eV": {"+1": 0.63, "0": 1.19, "-1": 1.97}, "formation_energy_with_fermi_level_in_mid_gap_eV": 1.08, "growth_for_these_energies": {"favours_the_defect": "most", "chemical_potentials_from_elements_at_0_K_eV": {"Te": -0.47, "As": 0.0}, "in_equilibrium_with": ["elemental As", "solid ZnTe from the Materials Project"]}, "unpaired_electrons": {"+1": 0, "0": 1, "-1": 0}, "capture_of_a_carrier": {"charge_before": 0, "captures": "hole", "zero_phonon_line_eV": 0.56, "relaxation_energy_eV": 0.21, "mean_phonon_energy_meV": 18, "huang_rhys_factor": 12.0, "classical_barrier_to_nonradiative_capture_eV": 0.14, "emission_peak_if_radiative_eV": 0.35, "emission_width_at_300_K_eV": 0.25}}, "ground_state": {"method": "r²SCAN", "program": "our DFT code", "energy_above_hull_meV_per_atom": 0, "magnetic_order": "none"}, "notes_on_the_results": {"notes": ["Charges from +1 to −1 were calculated, in a supercell of 48 atoms whose images lie 10.9 Å apart. There, at one mean-value k-point, away from Γ, VASP relaxed eleven defect structures with PBEsol, and then, with r²SCAN, the best at each charge that the defect held. A relaxation stops, often at its first step in the second functional, once it is predicted to gain under 4 meV more in the first or 8 meV in the second, and that gain is counted. One that runs out of steps may have up to 50 meV left. The size correction (after Kumagai and Oba) uses a static permittivity of 11.2 to 12.5 by axis, from our DFT code's perturbation theory with r²SCAN. That functional gives this crystal a direct gap of only 0.52 eV, so the permittivity is a rough one, from a coarse k-mesh that avoids the points of high symmetry. Of three sites it is on the one that is lowest at a charge of +1, by 0.04 and 0.13 eV in PBEsol. Its other charges were started only there, and on another site its levels may differ. Of the four sites that As has, only three were calculated.", "Aligned by the mean electrostatic potential, HSE06's valence-band top lies 0.19 eV below r²SCAN's, and its conduction-band bottom 0.22 eV above r²SCAN's, whose gap is 0.51 eV with the supercell's settings. Unless it is said below, a deep level stays put while those edges move, so its depth changes by that edge's shift.", "At a charge of +1, it has 2 As at 2.65 Å and 2 Zn at 2.65 to 2.70 Å, where As had 2 Zn at 2.45 to 2.49 Å and 2 As at 2.45 Å. At a charge of 0, with one unpaired electron and 60% of the atoms' spin on two As and one Te, it has 2 Zn at 2.64 to 2.69 Å and 2 As at 2.72 Å, where As had 2 Zn at 2.45 to 2.49 Å and 2 As at 2.45 Å. At a charge of −1, it has 2 Zn at 2.62 to 2.69 Å and 2 As at 2.76 Å, where As had 2 Zn at 2.45 to 2.49 Å and 2 As at 2.45 Å, and lies 0.4 Å off the site.", "At a charge of 0 the defect can capture a hole from the valence-band top, which frees 0.56 eV. The atoms then move, by 3.5 amu^½ Å in mass-weighted distance, and give 0.21 eV to phonons, so the emission peaks at 0.35 eV. By the forces that set off that motion, the phonons' mean energy is 18 meV, and so the Huang–Rhys factor is 12. That makes the band 0.14 eV wide at half its height in the cold, and 0.25 eV at 300 K. The two states' parabolas cross 0.14 eV up, which is the classical barrier to capture without light. Any error in HSE06's gap passes into these energies. Stiff modes rule the phonons' mean energy, so the Huang–Rhys factor is a lower bound. In our tests in GaN, this method's emission peaks were 0.15 to 0.9 eV too low.", "The level (0/−1) lies inside r²SCAN's own conduction band, and would leave the gap if it moved with that edge to HSE06's. The charge 0 is stable by only 0.11 eV, which is within this method's error, so it may not be stable at all. Only the nearest neighbours are listed, so longer bonds may be left out.", "The remaining notes are on the crystal's structure and ground state.", "At its size, the gap in r²SCAN is typically 20 to 40% too narrow, by our tests, and can be under half the real one."]}, "run_times": {"this_property": ["Our DFT code, r²SCAN single point (24 atoms, 3×3×3 k-mesh): 22 s on 4 vCPUs (AMD EPYC).", "Our DFT code, HSE06 single point with band energies (24 atoms, 30 k-points, bands at 2 k-points): 3.9 min on 32 vCPUs (AMD EPYC).", "Our DFT code, r²SCAN single point with band energies (24 atoms, 36 k-points, bands at 4 k-points): 10 s on 16 vCPUs (AMD EPYC).", "Our DFT code, r²SCAN DFPT permittivity and Born charges with their ground state (24 atoms, 18 k-points): 9.9 min on 16 vCPUs (AMD EPYC).", "Our DFT code, r²SCAN DFPT Γ-point phonons with their ground state (24 atoms, 18 k-points): 60 min on 16 vCPUs (AMD EPYC).", "pydefect, finite-size charge corrections, 12 runs: 2 to 3 s each on 4 vCPUs (AMD EPYC), summing to 25 s.", "Its runs, timed or not, include those on the perfect crystal, and any on an element, but not those behind its hull of competing phases."]}}